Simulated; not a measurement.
{"formula": "Zr2ZnGa2", "space_group": "Fdd2", "property": "Bader charges", "method": {"name": "r²SCAN, with Bader's analysis of the density", "program": "our DFT code", "known_error": "In our tests on over 100 crystals, our DFT code's and VASP's mean charges of an element differed by 0.01 e in the median, and by about 0.3 e at most, in perchlorates, where our DFT code's match a calculation with all the electrons."}, "notes": ["A Bader charge is not an oxidation state: in a salt it's usually smaller, and in an alloy it also counts how the atoms share the space.", "Our own script averages the atoms' charges, and gives any maximum of the density on a bond between two like atoms of a non-metal or metalloid to those atoms.", "Electrons between the atoms, as in an electride, count as an atom's unless the density has a maximum there."], "values": {"mean_charges_e": {"Zr": 1.3, "Zn": -0.62, "Ga": -0.99}, "mean_basin_volumes_Å3": {"Zr": 16.2, "Zn": 17.2, "Ga": 19.8}}, "structure": {"cell": {"a": 9.479, "b": 13.804, "c": 5.461}, "sites": [["Zr", "16b", 0.0781, 0.1986, 0], ["Zn", "8a", 0, 0, 0.1626], ["Ga", "16b", 0.0732, 0.1195, 0.505]], "relaxed_in": "r²SCAN", "starting_structure": "a calculated one, made by putting other elements into a structure from the Materials Project or the Crystallography Open Database and relaxing it with the learned potential PET-OMat"}, "ground_state": {"method": "r²SCAN", "program": "our DFT code", "energy_above_hull_meV_per_atom": 33, "magnetic_order": "none"}, "notes_on_the_results": {"notes": ["The remaining notes are on the crystal's structure and ground state.", "Another structure of this formula, one from Alexandria in space group C2/m, lies 11 meV per atom below the crystal."]}, "run_times": {"this_property": ["Our DFT code, r²SCAN single point with Bader charges (10 atoms, 480 k-points): 49 s on 4 vCPUs (AMD EPYC)."]}}